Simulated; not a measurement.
{"formula": "RbK2CrH6", "space_group": "Fm-3m", "property": "band gap", "method": {"name": "HSE06, without phonons or spin–orbit coupling", "program": "dft", "known_error": "In our tests on 44 magnetic insulators of 3d metals, HSE06 missed the measured gap, mostly an edge of absorption, by 0.7 eV on average, and was usually too wide."}, "notes": ["Whether the gap is direct is judged in the zone of the magnetic cell, which is twice as large as the crystal's primitive cell and folds its bands.", "HSE06 can open a false gap in a magnetic chalcogenide, pnictide or intermetallic compound of V, Cr, Fe, Co or Ni that is really a metal, or make a real gap far too wide: in one of our tests three times the measured one.", "Excitations within a partly filled d shell can absorb light far below this gap.", "The remaining notes are on the crystal's structure and ground state.", "r²SCAN can choose the wrong magnetic order, or give one to a crystal that really has none."], "structure": {"cell": {"a": 8.668}, "sites": [["Rb", "4a", 0, 0, 0], ["K", "8c", 0.25, 0.25, 0.25], ["Cr", "4b", 0.5, 0.5, 0.5], ["H", "24e", 0.3004, 0, 0]], "relaxed_in": "r²SCAN", "starting_structure": "a calculated one from the Alexandria database"}, "values": {"band_gap_eV": 4.77, "gap_type": "direct", "least_direct_gap_eV": 4.77}, "ground_state": {"method": "r²SCAN", "program": "dft", "energy_above_hull_meV_per_atom": 32, "band_gap_eV": 3.14, "magnetic_order": "antiferromagnetic"}, "run_times": {"this_property": ["HSE06 single point with band energies (20 atoms, 25 k-points, bands at 3 k-points, spin-polarised): 27 s on 16 vCPUs (Intel Xeon)."]}}